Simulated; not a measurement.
{"formula": "LiMgVO4", "space_group": "Cmcm", "property": "lattice thermal conductivity", "of": {"temperature_K": 600}, "method": {"name": "the phonons' Boltzmann equation with three-phonon, four-phonon and isotope scattering, and wave-like tunnelling between branches, on forces from r²SCAN", "program": "The DFT code, phono3py 4.13 and FourPhonon 1.3, with our own scripts for the force constants", "known_error": "In our tests near 300 K, some in PBEsol, crystals that were too anharmonic for this method or had imaginary modes came out at 0.3 to 4 times the measured value."}, "notes": ["An element's sites are numbered in the order in which the structure lists them.", "Wavevectors q are in the reciprocal axes of the conventional cell.", "The remaining notes are on the crystal's structure and ground state.", "In a chromate or an alkali metal's vanadate, the gap in r²SCAN can be too wide, as four were by 15 to 23% in our tests."], "caution": "Some of these results are doubtful; see the notes after them.", "structure": {"cell": {"a": 5.624, "b": 8.571, "c": 6.216}, "sites": [["Li", "4c", 0, 0.3376, 0.25], ["Mg", "4a", 0, 0, 0], ["V", "4c", 0, 0.6455, 0.25], ["O", "8f", 0, 0.241, 0.5298], ["O", "8g", 0.2448, 0.5199, 0.25]], "relaxed_in": "r²SCAN", "starting_structure": "a measured one from the Crystallography Open Database"}, "values": {"conductivity_W_per_m_K": null}, "ground_state": {"method": "r²SCAN", "program": "dft", "energy_above_hull_meV_per_atom": 0, "magnetic_order": "none"}, "notes_on_the_results": {"notes": ["The conductivity isn't settled, since at 600 K the calculated widths of its phonons are on average 8.9% of their frequencies, and we trust this perturbation theory only up to 8%. The fitted force constants give no imaginary phonon.", "The solution itself came to 4.08 W/(m K), as a mean over directions. That and the figures below may be far off, and count as no values. In our tests, crystals that were too anharmonic mostly came out at 0.4 to 0.9 times their measured conductivities, but CuI at 4 times. The force constants were fitted to the forces in 100 randomly displaced supercells, with Born charges found by perturbation theory with r²SCAN.", "By direction, the solution came to 4.00 W/(m K) along a, 3.90 along b and 4.35 along c.", "The heat capacity is 3.50 MJ/(m³ K). In displacements as large as classical thermal motion's, the cubic forces are 22% of the harmonic ones. The strongest bonds set that figure, which says little of a loosely held atom. Over all the modes, most of which carry little heat, the phonons' widths are on average 8.9% of their frequencies. Four-phonon collisions make 15% of the scattering of those that carry the heat.", "Half of the heat is carried by phonons below 103 cm⁻¹, and nine tenths below 279, in a spectrum that reaches 982 and whose widest gap runs from 559 to 731. Half is carried by free paths of over 9.3 nm, in modes that hold 1.2% of the heat capacity. Half is carried by phonons that are faster than 3.9 km/s, and half by those that live longer than 2.1 ps. These medians follow whichever modes still carry the heat, so more scattering can raise them.", "By frequency, in steps of 50 cm⁻¹ from zero, the shares of the heat are 14, 33, 29, 8, 3, 4, 3 and 1%, with 5% above 400. By branch, counted from the lowest at each wavevector, the first 6 carry 21, 32, 20, 6, 3 and 1%, and the other 36 together 16%.", "These are the 8 modes with the largest shares of the heat on this mesh of 630 wavevectors, each with its number of equivalent wavevectors, its frequency, speed and lifetime, and their joint share: branch 2 at q = (0, 0, 1/7), ×2, 35 cm⁻¹, 4.5 km/s, 24 ps, 2.5%; branch 2 at q = (1/9, 0, 1/7), ×4, 50 cm⁻¹, 4.9 km/s, 12 ps, 2.4%; branch 2 at q = (0, 1/5, 0), ×2, 34 cm⁻¹, 4.3 km/s, 24 ps, 2.4%; branch 2 at q = (1/9, 1/5, 1/7), ×8, 60 cm⁻¹, 5.0 km/s, 5.5 ps, 2.0%; branch 3 at q = (1/9, 1/5, 0), ×4, 76 cm⁻¹, 7.2 km/s, 3.9 ps, 1.7%; branch 3 at q = (0, 0, 1/7), ×2, 58 cm⁻¹, 7.4 km/s, 5.8 ps, 1.6%; branch 1 at q = (1/9, 0, 1/7), ×4, 43 cm⁻¹, 4.2 km/s, 11 ps, 1.5%; branch 3 at q = (0, 1/5, 1/7), ×4, 84 cm⁻¹, 7.4 km/s, 3.2 ps, 1.5%. The modes nearest Γ also stand for the longer waves that the mesh misses, so their shares, and those of the lowest frequencies, depend on the mesh.", "It would be 17% higher without four-phonon scattering, the same with one isotope of each element, and the same by relaxation times. Tunnelling between modes gives 19% of it, or 0.76 W/(m K), which is left out of the shares of the heat above. Our own correction for the longest sound waves, which phono3py's mesh samples poorly, gives 9% of the conductivity. In grains of 100 nm, whose walls scatter every phonon, it is 3.56 W/(m K), or 87% as much. That includes 0.76 W/(m K) of tunnelling, which was calculated again with the walls' scattering added to the modes' widths. Of the heat in those grains, tunnelling aside, half is carried below 116 cm⁻¹ and nine tenths below 299, and the lowest three branches carry 69%. With tunnelling, the conductivity within such a grain is 3.54 W/(m K) along a, 3.37 along b and 3.79 along c. Tunnelling isn't calculated again for the mean values without four-phonon scattering and with one isotope of each element, but is held at 0.76 W/(m K).", "By the fitted force constants, the lowest optical mode at Γ is 115 cm⁻¹, moving the atoms mostly along c, with 46% of its kinetic energy on O (45% on O1), 44% on V and 11% on Li; and the lowest mode of the waves that double the cell, at q = (0, 0, 1/2), is 96 cm⁻¹, moving the atoms mostly along a, with 41% of its kinetic energy on O (24% on O2 and 17% on O1), 35% on V and 15% on Mg. A mode can be low because its atoms are heavy, so these shares needn't show which atom is held most loosely.", "At 600 K its phonons are strongly damped. Heat then also shifts their frequencies, which is left out, and can change the value by a third or more.", "A separate calculation of its harmonic spectrum, by frozen waves, found no imaginary mode at its own wavevectors."]}, "run_times": {"this_property": ["Drawing of randomly displaced supercells: 2 s on 4 vCPUs (AMD EPYC).", "r²SCAN single point, 64 runs: from 11 s (42 atoms, 6 k-points) to 27 s (70 atoms, 4 k-points) on 4 vCPUs (AMD EPYC), summing to 22 min.", "r²SCAN single point, 40 runs: from 7 s (70 atoms, 6 k-points) to 18 s (70 atoms, 12 k-points) on 16 vCPUs (AMD EPYC), summing to 6.8 min.", "r²SCAN DFPT permittivity and Born charges with their ground state (14 atoms, 60 k-points, further k-points of its own for the field's response): 7 s on 16 vCPUs (AMD EPYC).", "phono3py and FourPhonon, phonon Boltzmann transport with three-phonon scattering and randomly sampled four-phonon processes, after a fit of force constants to given forces (14 atoms, 630 three-phonon q-points): 5.8 min on 16 vCPUs (AMD EPYC).", "Together these used 4.9 vCPU-hours."]}}